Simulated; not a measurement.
{"formula": "Ca2Mg2As3", "space_group": "C2/m", "property": "surface energy and band edges", "of": {"face": "(0 1 0)", "termination": "Ca2Mg2As3, with Ca2Mg2As3 at 2.16 Å beneath it as cut"}, "method": {"name": "r²SCAN on a slab, with HSE06 for the band edges that are marked so", "program": "dft", "known_error": "In our tests on ten faces, ionisation energies were on average 0.4 eV off in HSE06 and 0.8 in r²SCAN, and up to 1.1 and 1.7 too low (MgO), and seven faces' affinities 0.3 and 0.4 eV off on average, and up to 0.9 and 1.2; the surface energy is untested."}, "notes": ["The band edges are the crystal's own, and leave out the face's states in the gap.", "The cut breaks 13.1 Ca–As (3.02 to 3.45 Å) and 5.2 Mg–As (2.63 to 2.64 Å) bonds per nm², for the two new faces together.", "The slab is bare and stoichiometric. A learned potential (PET-OMat) chose its cut and starting positions, from which r²SCAN relaxed it, with its middle held. A reconstruction may have been missed."], "structure": {"cell": {"a": 15.812, "b": 4.328, "c": 11.949, "beta": 125.87}, "sites": [["Ca", "4i", 0.1178, 0, 0.4683], ["Ca", "4i", 0.2314, 0, 0.8289], ["Mg", "4i", 0.0876, 0, 0.1591], ["Mg", "4i", 0.4527, 0, 0.1828], ["As", "4i", 0.1261, 0, 0.9732], ["As", "4i", 0.3456, 0, 0.6874], ["As", "4i", 0.4174, 0, 0.3791]], "relaxed_in": "r²SCAN", "starting_structure": "a calculated one from the Alexandria database", "slab": {"atoms": 112, "thickness_A": 17.3, "surface_cell": {"a": 11.95, "b": 13.09, "gamma": 78.2}}}, "values": {"surface_energy_J_per_m2": 0.92, "ionisation_energy_eV": 4.07, "electron_affinity_eV": 3.33, "ionisation_energy_hse06_eV": 4.24, "electron_affinity_hse06_eV": 3.2, "gap_at_face_eV": 0.48, "filled_surface_states_above_valence_top_eV": 0.26, "tensile_surface_stress_averaged_over_directions_N_per_m": 0.0, "outer_atoms_move_out_from_slab_middle_A": {"Ca": {"least": -0.56, "greatest": -0.07}, "Mg": {"least": -0.1, "greatest": 0.1}, "As": {"least": -0.17, "greatest": 0.17}}}, "ground_state": {"method": "r²SCAN", "program": "dft", "energy_above_hull_meV_per_atom": 45, "magnetic_order": "none"}, "notes_on_the_results": {"notes": ["The remaining notes are on the crystal's structure and ground state.", "At its size, the gap in r²SCAN is typically 20 to 40% too narrow, by our tests, and can be under half the real one."]}, "run_times": {"this_property": ["The learned potential PET-OMat, first guess at the structure, which DFT may not use (14 atoms): 10 s on 4 vCPUs (AMD EPYC).", "The learned potential PET-OMat, screening and relaxations of candidate slabs, 3 runs (at most 128 atoms): from 43 s (1 face) to 4.9 min (14 faces) on 16 vCPUs, summing to 6.5 min.", "r²SCAN relaxation in a fixed cell, 6 runs (cell with vacuum): from 21 s (28 atoms, 12 k-points, 5 steps) to 3.3 min (112 atoms, 4 k-points, 6 steps) on 16 vCPUs, summing to 5.8 min.", "r²SCAN single point, 10 runs: from 11 s (14 atoms, 126 k-points) to 70 s (112 atoms, 9 k-points, cell with vacuum) on 16 vCPUs, summing to 4.5 min.", "r²SCAN single point, 2 runs (28 atoms, 8 k-points, cell with vacuum): 70 to 75 s each on 4 vCPUs (Intel Xeon).", "r²SCAN single point with band energies, 3 runs (cell with vacuum): from 53 s (42 atoms, 21 k-points, bands at 21 k-points) to 2.8 min (112 atoms, 9 k-points, bands at 14 k-points) on 16 vCPUs, summing to 5.2 min.", "r²SCAN single point with band energies, 2 runs (14 atoms, bands at 1 k-point): 24 s (54 k-points) and 29 s (81 k-points) on 4 vCPUs (Intel Xeon).", "HSE06 single point with band energies (14 atoms, 54 k-points, bands at 7 k-points): 55 s on 16 vCPUs (AMD EPYC).", "HSE06 single point, 3 runs (cell with vacuum): from 80 s (28 atoms, 8 k-points) to 3.7 min (70 atoms, 4 k-points) on 16 vCPUs (AMD EPYC), summing to 6.5 min.", "Together these used 8.0 vCPU-hours.", "These runs were for 3 cuts of its faces together."]}}